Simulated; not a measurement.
{"formula": "In6I5Cl", "space_group": "C2/m", "property": "Bader charges", "method": {"name": "r²SCAN+rVV10, with Bader's analysis of the density", "program": "our DFT code", "known_error": "In our tests on over 100 crystals, our DFT code's and VASP's mean charges of an element differed by 0.01 e in the median, and by about 0.3 e at most, in perchlorates, where our DFT code's match a calculation with all the electrons."}, "notes": ["A Bader charge is not an oxidation state: in a salt it's usually smaller, and in an alloy it also counts how the atoms share the space.", "Our own script averages the atoms' charges, and gives any maximum of the density on a bond between two like atoms of a non-metal or metalloid to those atoms.", "The values leave out spin–orbit coupling."], "caution": "The crystal's structure or ground state is in some doubt; see the notes after the results.", "structure": {"cell": {"a": 7.511, "b": 15.915, "c": 8.234, "beta": 116.08}, "sites": [["In", "4i", 0.3131, 0, 0.7757], ["In", "8j", 0.2084, 0.3402, 0.7169], ["I", "2a", 0, 0, 0], ["I", "4g", 0, 0.3034, 0], ["I", "4h", 0, 0.1376, 0.5], ["Cl", "2d", 0, 0.5, 0.5]], "relaxed_in": "r²SCAN+rVV10", "starting_structure": "a calculated one from the Alexandria database"}, "values": {"mean_charges_e": {"In": 0.64, "I": -0.61, "Cl": -0.78}, "mean_basin_volumes_Å3": {"In": 30.1, "I": 46.4, "Cl": 29.8}}, "ground_state": {"method": "r²SCAN+rVV10", "program": "our DFT code", "energy_above_hull_meV_per_atom": 61, "magnetic_order": "none"}, "notes_on_the_results": {"notes": ["The remaining notes are on the crystal's structure and ground state.", "At its size, the gap in r²SCAN+rVV10 is typically 20 to 40% too narrow, by our tests, and can be under half the real one."]}, "run_times": {"this_property": ["Our DFT code, r²SCAN+rVV10 single point with Bader charges (12 atoms, 108 k-points): 12 s on 16 vCPUs (AMD EPYC)."]}}